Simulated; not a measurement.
{"step": "cyclo[C(C(CH3)2)CHCHC(CH2)CHCH]* + O* → cyclo[C(C(CH2)(CH3))CHCHC(CH2)CHCH]* + OH*", "face": "Ru(0001)", "about": "Part of a network of reactions for the thermal atomic layer deposition of Ru on itself. The slab was cut from the crystal at rev-vdW-DF2's lattice (a = 2.711, c = 4.276 Å), and is 6.4 Å thick, with its lowest 50% of atoms held. In rev-vdW-DF2's tests of this slab with Cl, CO and an adatom, a finer k-mesh than the energies' moved an energy of adsorption by up to 0.01 eV (0.5%), a wider cell (where the site was the same) by 0.01 eV (0.6%), and more held layers by 0.07 eV (3.3%), where the percentages are of those energies' mean size.", "method": "Plane-wave PAW DFT in our DFT code. rev-vdW-DF2 made the structures and vibrations, from starts that learned potentials proposed, and r²SCAN+rVV10, optB88-vdW and RPBE are single points on those structures. optB88-vdW is close kin to rev-vdW-DF2, so their agreement shows little, and RPBE has no dispersion, so it binds large fragments too weakly. A star marks what is adsorbed. Each fragment is alone in its cell on a clean face, where a film that grows is crowded and rough. Energies are electronic, with no zero-point energy unless they say so. The slab is Ru100, with its lowest 50 atoms held, in a cell of 1.59 nm² by 25 Å, with a dipole correction. Its k-mesh is 2×2 shifted for structures and 3×3 shifted for energies, which are extrapolated from a Gaussian smearing of 0.2 eV. Each energy had a search for lower electronic states. rev-vdW-DF2's also tested for a magnet, and the other methods have spin only where it found one. Wavenumbers are with the slab held still, so by the reduced mass the stretch of a bond to one of its atoms is too low, by up to about half where that atom is much the lighter. Reactants and products are each at their lowest found, and apart, from runs that aren't among those timed here. Atoms count as bonded within 1.22 times the sum of their covalent radii plus 0.1 Å, and hollows of different stacking aren't told apart.", "search": "The learned potential PET-MAD began 18 scans and 40 guesses with the bonds half made, and refined the lowest, which it also tried at 24 other places. Another learned potential climbed from 32 copies of the lowest tops. DFT tried 4 of the lowest paths, and a lower one may exist. Moves between sites and conformers are taken to be faster than the step. One calculator jumped between all these structures, which is the likely cause of any warning on its trajectory's energy.", "known_errors": ["Against 15 barriers of small molecules on Ru, Rh, Ir and NiAl, derived from measurements (three are those of functionals that match molecular beams, one of them RPBE), the mean absolute error was 0.41 eV (46% of the mean size) in rev-vdW-DF2, 0.50 (55%) in r²SCAN+rVV10, 0.35 (39%) in optB88-vdW and 0.16 (18%) in RPBE. On average rev-vdW-DF2 put the 7 from the gas 0.56 eV (77%) too low, the 5 splittings on the surface 0.29 eV (31%) too low and the 3 recombinations 0.28 eV (22%) too high. In rev-vdW-DF2, 29 differences between them of over 0.2 eV (0.87 on average) were 58% off, and 86% had the right sign. So rev-vdW-DF2 missed our pass mark (0.2 eV and 25%, with differences under 50% off and 85% right in sign). RPBE met it. Trends between faces are barely tested. No measured case had a halogen, a precursor or a large ligand, or was on Mo or a silicide.", "A random 162 steps were searched again on PET-MAD alone, about three times as hard and from another seed. In rev-vdW-DF2 its top was over 0.1 eV lower (about 14% of a typical barrier) in 24, and that much higher in 11. Only 10 of the lower ones were converged saddles that lead to the products, and those were at most 0.5 eV lower.", "As a test of the program alone, VASP made r²SCAN+rVV10 single points on the same structures for 1099 steps of smaller fragments without spin. Its barriers differed from our DFT code's by a mean 0.004 eV (0.6% of their mean size), and by at most 0.03."], "outcome": "The top is a saddle that was converged on DFT's forces, with a negative curvature along its mode. DFT relaxations from its two sides gave the structures before and after it. Those could stop at 0.05 eV/Å, so either may be a shelf and no true minimum.", "top_above_the_reactants_eV": {"rev-vdW-DF2": 1.39, "r²SCAN+rVV10": 1.57, "optB88-vdW": 1.3, "RPBE": 1.15, "range": "0.42 eV, 31% of their mean size (0.27 eV without RPBE)"}, "reaction_energy_eV": {"rev-vdW-DF2": 0.24, "r²SCAN+rVV10": 0.23, "optB88-vdW": 0.35, "RPBE": 0.36, "range": "0.13 eV, 44% of their mean size (0.12 eV without RPBE)", "signs": "agree"}, "rates": {"about": "By transition-state theory, at kT/h over the highest in free energy of the top and the two sides, with no tunnelling, diffusion or count of equivalent paths. Where two fragments meet, a constant is per site, and is to be multiplied by both coverages. The adsorbate's atoms vibrate harmonically on a rigid slab, with imaginary modes and those under 50 cm⁻¹ raised to that, which understates the entropy of what is loosely bound.", "°C": [200, 300, 400], "forward": {"rev-vdW-DF2_zero_point_change_to_the_top_eV": -0.07, "rev-vdW-DF2_prefactor_over_the_top_at_300_°C_per_s": "9.9e+12", "log10_rate_constant_per_s": {"rev-vdW-DF2": [-1.1, 1.4, 3.2], "r²SCAN+rVV10": [-3.0, -0.2, 1.8], "optB88-vdW": [-0.1, 2.2, 3.8], "RPBE": [1.5, 3.6, 5.0], "range": [4.5, 3.8, 3.2], "range_without_RPBE": [2.9, 2.4, 2.0]}}, "backward": {"rev-vdW-DF2_zero_point_change_to_the_top_eV": -0.02, "rev-vdW-DF2_prefactor_over_the_top_at_300_°C_per_s": "6.9e+12", "log10_rate_constant_per_s": {"rev-vdW-DF2": [0.7, 2.8, 4.3], "r²SCAN+rVV10": [-1.3, 1.1, 2.9], "optB88-vdW": [2.9, 4.6, 5.9], "RPBE": [4.6, 6.0, 7.0], "range": [5.9, 4.9, 4.1], "range_without_RPBE": [4.2, 3.5, 3.0]}}}, "in_rev-vdW-DF2": {"apart": {"cyclo[C(C(CH3)2)CHCHC(CH2)CHCH]*": "C to 1 Ru (×7)", "O*": "O to 3 Ru", "cyclo[C(C(CH2)(CH3))CHCHC(CH2)CHCH]*": "C to 1 Ru (×7); C to 2 Ru", "OH*": "O to 3 Ru"}, "along_the_path": {"before": {"eV_against_the_top_on_the_structures_mesh": -1.29, "parting_C11–H14_Å": 1.09, "forming_H14–O23_Å": 2.37, "bonded": "C to 2 Ru; C to 1 Ru (×5); O to 3 Ru"}, "top": {"eV_against_the_top_on_the_structures_mesh": 0.0, "parting_C11–H14_Å": 1.47, "forming_H14–O23_Å": 1.14, "bonded": "C to 1 Ru (×7); O to 3 Ru"}, "after": {"eV_against_the_top_on_the_structures_mesh": -0.09, "parting_C11–H14_Å": 1.95, "forming_H14–O23_Å": 1.0, "bonded": "C to 1 Ru (×7); O to 3 Ru"}}, "at_the_top": {"bonds_to_the_slab_Å": {"C1–Ru(s)": [2.23], "C4–Ru(s)": [2.36], "C5–Ru(s)": [2.18], "C7–Ru(s)": [2.34], "C9–Ru(s)": [2.33], "C19–Ru(s)": [2.25], "C21–Ru(s)": [2.21], "O23–Ru(s)": [2.08, 2.11, 2.11]}, "own_bonds_Å": {"C1–C4": 1.42, "C4–C5": 1.46, "C5–C7": 1.43, "C7–C9": 1.46, "C9–C10": 1.45, "C10–C11": 1.4, "C10–C15": 1.5, "C9–C19": 1.47, "C4–C21": 1.46, "C19–C21": 1.42, "H14–O23": 1.14}, "bader_charge_e": -1.06, "bader_charges_e": {"C1": -0.14, "C4": -0.06, "C5": -0.11, "C7": -0.1, "C9": -0.09, "C10": 0.0, "C11": -0.16, "C15": 0.0, "C19": -0.11, "C21": -0.11, "O23": -1.0}, "work_function_eV": {"clean": 5.29, "with_it": 4.33}, "d_band_centre_of_the_bonded_atoms_when_clean_eV": -1.46, "largest_move_of_a_slab_atom_Å": 0.1, "wavenumbers_cm-1": "893i 63 76 106 126 177 214 243 269 291 310 324 339 362 373 399 436 475 477 498 557 570 580 636 647 674 713 759 786 794 849 883 886 896 908 941 962 979 996 1056 1066 1125 1136 1200 1235 1238 1273 1303 1342 1348 1372 1391 1400 1416 1429 1435 1462 1526 2887 2942 3009 3010 3023 3027 3034 3051 3074 3086 3104", "structure_Å": "C1 0.00 0.00 2.27; H2 0.02 -1.03 2.63; H3 0.86 0.61 2.58; C4 -1.27 0.64 2.16; C5 -1.41 2.09 2.18; H6 -0.56 2.67 2.55; C7 -2.69 2.72 2.17; H8 -2.73 3.76 2.49; C9 -3.93 1.95 2.28; C10 -5.07 2.48 3.00; C11 -6.04 1.65 3.59; H12 -6.79 2.14 4.22; H13 -5.78 0.63 3.89; H14 -6.81 1.22 2.43; C15 -5.21 3.96 3.22; H16 -4.76 4.57 2.42; H17 -4.71 4.24 4.17; H18 -6.26 4.25 3.31; C19 -3.77 0.49 2.17; H20 -4.62 -0.13 2.47; C21 -2.50 -0.14 2.17; H22 -2.42 -1.18 2.50; O23 -7.20 0.90 1.40; Ru(s) -0.36 0.06 0.07; Ru(s) -1.73 2.47 0.05; Ru(s) -4.45 2.43 0.06; Ru(s) -3.14 0.00 0.06; Ru(s) -8.59 0.05 0.05; Ru(s) -5.86 0.06 0.01; Ru(s) -7.21 2.46 0.02"}}, "notes": ["Whatever has over nine atoms other than H is in a wider cell than the rest. Each energy is taken against its own cell's clean slab."], "run_times": ["a search for a fragment's poses with the learned potential PET-MAD (122 atoms): 901 s on 16 vCPUs (AMD EPYC).", "a search for a step's saddles with the learned potential PET-MAD (123 atoms): 2,363 s on 16 vCPUs (AMD EPYC).", "rev-vdW-DF2 search for a saddle and its ends in our DFT code, with the learned potential PET-MAD choosing the steps, 2 runs (123 atoms): 1,764 to 2,614 s each on 16 vCPUs (AMD EPYC).", "rev-vdW-DF2 relaxation of a slab in our DFT code (100 atoms): 82 s on 16 vCPUs (AMD EPYC).", "rev-vdW-DF2 single point on a slab in our DFT code, with a search for lower electronic states, 2 runs (100 atoms): 47 to 779 s each on 16 vCPUs (AMD EPYC).", "r²SCAN+rVV10 single point on a slab in our DFT code, with a search for lower electronic states, 2 runs (100 to 123 atoms): 266 to 500 s each on 16 vCPUs (AMD EPYC).", "optB88-vdW single point on a slab in our DFT code, with a search for lower electronic states, 2 runs (100 to 123 atoms): 78 to 332 s each on 16 vCPUs (AMD EPYC, Intel Xeon).", "RPBE single point on a slab in our DFT code, with a search for lower electronic states, 2 runs (100 to 123 atoms): 54 to 116 s each on 16 vCPUs (AMD EPYC).", "searches for saddles and their ends with a learned potential, and not DFT (123 atoms): 20 s on one shared H100.", "a run of our DFT code that needed more memory (123 atoms): 1,160 s on 16 vCPUs (AMD EPYC).", "rev-vdW-DF2 single point on a slab in our DFT code, with a search for lower electronic states (123 atoms): 556 s on 32 vCPUs (AMD EPYC).", "rev-vdW-DF2 force constants of an adsorbate by finite differences in our DFT code, 4 runs (123 atoms): 1,496 to 2,078 s each on 16 vCPUs (AMD EPYC)."]}